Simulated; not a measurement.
{"formula": "Ba3NpZr2O9", "space_group": "P-3m1", "property": "relaxed structure and formation energy", "method": {"name": "r²SCAN", "program": "dft", "known_error": "On compounds of Pa to Cm in our tests, with or without rVV10, it missed over 50 measured formation enthalpies by 0.07 to 0.08 eV per atom and 147 volumes by 2.2% on average."}, "notes": ["A learned potential took the relaxation's first steps, and DFT finished it. No distortion of lower symmetry was looked for, except any that an order of spins or orbitals brings, so the crystal may be unstable against one.", "The values with spin–orbit coupling rest on a further run, with no atom moved and the spins started along c. All the others leave it out. With Pa to Cm we haven't tested the coupling's effect on the formation energy against measurement, and it can differ much between functionals and between programs.", "The hull is built from a list of measured and predicted phases of these elements, in the same method. Most of those were relaxed by a learned potential and then loosely by DFT, which in a few left the potential's cell as it was.", "In our tests the cohesive energies of 22 transition metals missed by 0.4 eV per atom on average, and a compound carries its elements' errors in proportion.", "In our tests the cohesive energies of Th to Cm missed by up to 1 eV per atom.", "A label such as Ba1 counts that element's sites, in the structure's order.", "The formation energy is relative to bcc Ba, α-Np, ω-Zr (lower in r²SCAN than its usual form) and O₂ molecules.", "Our list of phases has no other structure of this formula, so none was compared.", "A partly filled 5f shell has several states in r²SCAN, and a calculation can end in one that is up to 0.1 eV per atom above the lowest, with another gap and another ranking of the magnetic orders.", "The moments on neptunium are the spins alone, without the orbital moment, which opposes the spin and is usually as large or larger. The real moments on neptunium, and their order, may be quite different, or they may vanish.", "Neptunium has no stable isotope, so this crystal is radioactive.", "Its gap is called direct or indirect in the zone of the magnetic cell, which is twice as large as the crystal's primitive cell and folds its bands. r²SCAN puts the filled 5f levels of neptunium too high and the empty ones too low, so the real gap may be much wider than r²SCAN's, as it was by 1.5 to 2 eV in our tests of three dioxides.", "With spin–orbit coupling a gap in r²SCAN is usually too narrow, so it needn't be nearer the real one than the gap without.", "r²SCAN can choose the wrong magnetic order, or give one to a crystal that really has none."], "caution": "Some of these results are doubtful; see the notes after them.", "structure": {"cell": {"a": 6.047, "c": 7.43}, "sites": [["Ba", "1a", 0, 0, 0], ["Ba", "2d", "1/3", "2/3", 0.3268], ["Np", "1b", 0, 0, 0.5], ["Zr", "2d", "1/3", "2/3", 0.8387], ["O", "3e", 0.5, 0, 0], ["O", "6i", 0.1713, 0.8287, 0.6751]], "relaxed_in": "r²SCAN", "before_relaxation": {"source": "a calculated one from the Alexandria database", "space_group": "P-3m1", "cell": {"a": 6.097, "c": 7.482}, "sites": [["Ba", "1a", 0, 0, 0], ["Ba", "2d", "1/3", "2/3", 0.3289], ["Np", "1b", 0, 0, 0.5], ["Zr", "2d", "1/3", "2/3", 0.8381], ["O", "3e", 0.5, 0, 0], ["O", "6i", 0.17, 0.83, 0.6725]]}}, "values": {"formation_energy_eV_per_atom": -3.524, "energy_above_hull_meV_per_atom": 18, "cohesive_energy_eV_per_atom": 6.68, "band_gap_eV": 1.72, "gap_is_direct": false, "least_direct_gap_eV": 1.75, "density_g_per_cm3": 6.89, "volume_Å3_per_atom": 15.68, "magnetic_order": "antiferromagnetic", "kind_of_order_is_decided_in_this_method": false, "net_moment_μB_per_formula_unit": 0.0, "formation_energy_with_spin_orbit_eV_per_atom": -3.525, "band_gap_with_spin_orbit_eV": 1.62, "dimensions_of_bonding": 3, "is_polar": false, "nearest_neighbours_Å": {"Zr–O": 2.09, "Np–O": 2.22, "Ba–O": 2.99}, "neighbours": {"Ba1": "12 O (6 at 3.01 and 6 at 3.02 Å) [BaO₁₂ cuboctahedron]", "Ba2": "12 O (3 at 2.99, 6 at 3.02 and 3 at 3.09 Å) [BaO₁₂ cuboctahedron]", "Np": "6 O at 2.22 Å [NpO₆ octahedron]", "Zr": "6 O (3 at 2.09 and 3 at 2.12 Å) [ZrO₆ octahedron]", "O1": "2 Zr at 2.12 Å (180° apart) and 4 Ba (2 at 2.99 and 2 at 3.02 Å)", "O2": "1 Zr at 2.09 Å, 1 Np at 2.22 Å and 4 Ba (1 at 3.01, 2 at 3.02 and 1 at 3.09 Å)"}, "shortest_distances_of_other_pairs_Å": {"Ba–Zr": 3.63, "Ba–Np": 3.71}, "lowest_mixture_of_other_formulas": [{"formula": "BaZrO3", "space_group": "Pm-3m", "share_of_atoms": 0.667, "formation_energy_eV_per_atom": -3.596, "structure_is_from": "the Materials Project"}, {"formula": "BaNpO3", "space_group": "Pnma", "share_of_atoms": 0.333, "formation_energy_eV_per_atom": -3.433, "structure_is_by_analogy": true}], "energy_above_that_mixture_meV_per_atom": 18}, "notes_on_the_results": {"notes": ["Through its 12 O, Ba1 shares faces with 6 Ba, 2 Np and 6 Zr, and corners with 12 Ba. Through its 12 O, Ba2 shares faces with 6 Ba, 3 Np and 5 Zr, and corners with 12 Ba. Through its 6 O, Np shares faces with 8 Ba, and corners with 6 Zr. Through its 6 O, Zr shares faces with 8 Ba, and corners with 3 Np and 3 Zr (Zr–O–Zr 180°).", "The magnetic order is undecided, since the states that were compared may fill their orbitals differently.", "A run with spin–orbit coupling can settle in several states, so it was started both afresh and from the saved density of a run without the coupling. The start from the density gives the values with the coupling, since it ended 138 meV per Np atom below the fresh start, which had a gap of 1.42 eV. These starts can't rule out a still lower state. Each run that read the density was on the DFT code, and its time includes a repeat of the run that saved it."]}, "run_times": {"relaxation_and_ground_state": ["The learned potential PET-OMat, first guess at the structure, which DFT may not use (15 atoms): 12 s on 4 vCPUs (AMD EPYC).", "r²SCAN single point, 6 runs (15 atoms): from 11 s (144 k-points, light settings) to 35 s (144 k-points, spin-polarised, light settings) on 4 vCPUs (AMD EPYC), summing to 2.0 min.", "r²SCAN single point, 14 runs (spin-polarised): from 10 s (30 atoms, 72 k-points, light settings) to 9.0 min (30 atoms, 72 k-points) on 16 vCPUs, summing to 24 min.", "r²SCAN relaxation, 3 runs (spin-polarised): from 75 s (15 atoms, 36 k-points, 9 steps) to 2.1 min (15 atoms, 144 k-points, 8 steps) on 16 vCPUs, summing to 5.0 min.", "r²SCAN single point with band energies, 3 runs (30 atoms, spin-polarised): from 35 s (18 k-points, bands at 10 k-points) to 9.2 min (72 k-points, bands at 73 k-points) on 16 vCPUs, summing to 14 min.", "r²SCAN+SOC single point with band energies, 4 runs (30 atoms, 18 k-points): from 5.9 min (bands at 10 k-points) to 64 min (with a search for the band edges over many further k-points) on 16 vCPUs (Intel Xeon), summing to 2.2 h.", "Together these used 47 vCPU-hours."]}}